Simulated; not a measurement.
{"material": "YScO₃/PbZr₀.₅Ti₀.₅O₃ on YScO₃(001)", "family": "junctions of perovskite oxides", "design": {"substrate": "YScO3", "face": "001", "first": "YScO3", "second": "PbZr0.5Ti0.5O3"}, "junction": "YScO₃/PbZr₀.₅Ti₀.₅O₃ on YScO₃(001)", "structure": "perovskite", "substrate": "YScO₃", "face": "(001)", "method": {"program": "dft", "version": "0.2.0 for most permittivities and relaxations of superlattices", "settings": "PAW at 520 eV. Each layer is relaxed in r²SCAN as a strained bulk crystal. Its band edges are those of a dielectric-dependent hybrid, which is PBE0 with its share of exact exchange set once to the inverse of the layer's electronic permittivity in r²SCAN. r²SCAN adds the shifts from a finer k-mesh and from spin–orbit coupling. The potentials at the atoms of an r²SCAN superlattice line up the two layers, whose middles are held while the interfaces relax, and the barriers are the mean of its two interfaces'."}, "check_against_measurements": {"summary": "The barrier for holes was compared with five measured junctions (Schafranek et al., 2011; Treske et al., 2015; Baniecki et al., 2017; Kim et al., 2019; Hoffmann et al., 2026), which are too few for a verdict. Two of the five are photoemission values that their authors think 0.3 and 0.4 eV too small, and two more junctions were left out since laboratories disagree. Its mean error was 0.58 eV in a value, more than the measured values' mean size of 0.34 eV, and 0.43 eV in a change between two junctions, which beats predicting no change (0.73 eV) only through one of the five. Two barriers calculated as 1.1 eV were measured as 0.16 and 0.30 eV, and one calculated as −0.54 eV as 0.15 eV. HSE06, which hadn't been chosen beforehand, did better on the same five, with 0.37 eV in a value and 0.16 eV in a change. The barrier for electrons did worse than predicting no change, with a mean error of 1.2 eV on six junctions, whose values were derived from valence offsets and gaps, or from tunnelling fits that their authors call underestimates (Kim et al., 2017 and 2019; Cho et al., 2021). Alloys and the gaps are unchecked.", "properties": {"barrier for holes": {"bar": "missed, with too few cases, an error in a change of 0.43 eV, against a bar of 0.35 and 0.73 for predicting no change, and an error in a value of 0.58 eV, against a bar of 0.17", "least_change_taken_as_resolved": "0.75 eV"}}, "failed": {"barrier for electrons": "an error in a change of 0.83 eV, against a bar of 0.13 and 0.27 for predicting no change"}}, "warnings": "An alloy is one small ordered cell, the interfaces are undoped, and the atoms don't vibrate. Whether a layer could be grown, or would relax its strain, separate or take another structure, is untested. Each bulk layer keeps a centre of inversion, so a ferroelectric is calculated unpolarised. The superlattice's free planes can polarise. In five junctions with a titanate, barring their moves in the plane changed the r²SCAN line-up by up to 0.05 eV. Relaxed in the DFT code's r²SCAN, eleven alloys' lattice constants lay from 0.1% below to 0.8% above the interpolated ones, so an alloy's strains can be out by that much. Two B cations in equal amounts are in rock-salt order, whose gap may be far from a random alloy's. The layers share an AO plane at one interface and a BO₂ plane at the other, and the barriers are the mean of the two. Those planes leave no charge even where the cations' valences differ, so any electron gas is left out.", "definitions": "The barrier for electrons is the second layer's conduction edge less the first's, and that for holes is the first's valence edge less the second's. Of the four methods, the last is the result, and the only one that the check against measurements speaks of. The substrate only sets the lattice in the plane. Strain is positive under tension, against a lattice that in an alloy is interpolated linearly between calculated ones.", "barriers_from_the_first_layer_into_the_second_eV": {"r²SCAN": {"electrons": -2.277, "holes": -0.285}, "HSE06": {"electrons": -2.414, "holes": -0.57}, "dielectric-dependent hybrid": {"electrons": -2.685, "holes": -0.912}, "that hybrid with spin–orbit coupling": {"electrons": -2.747, "holes": -0.9}}, "calculated_alignment": "straddling (type I)", "layers": [{"material": "YScO₃", "is_an_ordered_model_of_an_alloy": false, "strains_along_the_cell_vectors_in_the_plane_percent": [0.0, 0.0], "principal_strains_in_the_plane_percent": [0.0, 0.0], "strain_along_the_growth_percent": 0.3, "mean_bonds_A": {"Sc–O": 2.1}, "mean_B_O_B_angles_degrees": {"in the plane": 141.5, "across the plane": 136.8}, "electronic_permittivity_r2scan": 4.35, "share_of_exact_exchange": 0.23, "orbitals_of_the_edges_r2scan": {"valence": {"O 2p": 0.987, "Y 4d": 0.008}, "conduction": {"O 2p": 0.058, "Sc 3d": 0.831, "Y 4d": 0.11}}, "gap_eV": {"r²SCAN": 4.918, "HSE06": 6.171, "dielectric-dependent hybrid": 6.722, "that hybrid with spin–orbit coupling": 6.718}, "structure_before_relaxing_A": {"symbols": ["O", "O", "O", "O", "O", "O", "O", "O", "O", "O", "O", "O", "Sc", "Sc", "Sc", "Sc", "Y", "Y", "Y", "Y"], "cell": [[5.574, 0.0, 0.0], [0.0, 5.574, 0.0], [0.0, 0.0, 7.883]], "positions": [[1.25415, 1.53285, -0.197071], [4.04115, 1.25415, 0.197071], [1.53285, 4.31985, -0.197071], [4.31985, 4.04115, 0.197071], [0.278706, 0.0, 1.97075], [2.508294, 2.787, 1.97075], [1.25415, 1.53285, 4.138571], [4.04115, 1.25415, 3.744429], [1.53285, 4.31985, 4.138571], [4.31985, 4.04115, 3.744429], [-0.278706, 0.0, 5.91225], [3.065706, 2.787, 5.91225], [0.0, 0.0, 0.0], [2.787, 2.787, 0.0], [0.0, 0.0, 3.9415], [2.787, 2.787, 3.9415], [2.787, 0.0, 1.97075], [0.0, 2.787, 1.97075], [2.787, 0.0, 5.91225], [0.0, 2.787, 5.91225]]}, "structure_after_relaxing_A": {"symbols": ["O", "O", "O", "O", "O", "O", "O", "O", "O", "O", "O", "O", "Sc", "Sc", "Sc", "Sc", "Y", "Y", "Y", "Y"], "cell": [[5.574, 0.0, 0.0], [0.0, 5.574, 0.0], [0.0, 0.0, 7.906434]], "positions": [[1.086881, 1.703846, 7.373355], [3.873881, 1.083154, 0.53308], [1.700119, 4.490846, 7.373355], [4.487119, 3.870154, 0.53308], [0.717522, 0.310074, 1.976609], [2.069478, 3.097074, 1.976609], [1.086881, 1.703846, 4.486297], [3.873881, 1.083154, 3.420137], [1.700119, 4.490846, 4.486297], [4.487119, 3.870154, 3.420137], [4.856478, -0.310074, 5.929826], [3.504522, 2.476926, 5.929826], [0.0, 0.0, 0.0], [2.787, 2.787, 0.0], [-0.0, 0.0, 3.953217], [2.787, 2.787, 3.953217], [2.878202, -0.311174, 1.976609], [-0.091202, 2.475826, 1.976609], [2.695798, 0.311174, 5.929826], [0.091202, 3.098174, 5.929826]]}}, {"material": "PbZr₀.₅Ti₀.₅O₃", "is_an_ordered_model_of_an_alloy": true, "strains_along_the_cell_vectors_in_the_plane_percent": [-2.3, -2.3], "principal_strains_in_the_plane_percent": [-2.3, -2.3], "strain_along_the_growth_percent": 2.47, "mean_bonds_A": {"Zr–O": 2.088, "Ti–O": 1.964}, "mean_B_O_B_angles_degrees": {"in the plane": 159.4, "across the plane": 172.5}, "electronic_permittivity_r2scan": 6.73, "share_of_exact_exchange": 0.149, "orbitals_of_the_edges_r2scan": {"valence": {"O 2p": 0.746, "Pb 6s": 0.245}, "conduction": {"O 2p": 0.017, "Zr 4d": 0.224, "Ti 3d": 0.735, "Pb 6p": 0.023}}, "gap_eV": {"r²SCAN": 2.356, "HSE06": 3.187, "dielectric-dependent hybrid": 3.125, "that hybrid with spin–orbit coupling": 3.071}, "structure_before_relaxing_A": {"symbols": ["O", "O", "O", "O", "O", "O", "O", "O", "O", "O", "O", "O", "Zr", "Ti", "Ti", "Zr", "Pb", "Pb", "Pb", "Pb"], "cell": [[5.574, 0.0, 0.0], [0.0, 5.574, 0.0], [0.0, 0.0, 8.181239]], "positions": [[1.25415, 1.53285, -0.204533], [4.04115, 1.25415, 0.204533], [1.53285, 4.31985, -0.204533], [4.31985, 4.04115, 0.204533], [0.278697, 0.0, 2.04531], [2.508303, 2.787, 2.04531], [1.53285, 1.25415, 4.295153], [4.31985, 1.53285, 3.886086], [1.25415, 4.04115, 4.295153], [4.04115, 4.31985, 3.886086], [-0.278697, 0.0, 6.13593], [3.065697, 2.787, 6.13593], [0.0, 0.0, 0.0], [2.787, 2.787, 0.0], [0.0, 0.0, 4.09062], [2.787, 2.787, 4.09062], [2.787, 0.0, 2.04531], [0.0, 2.787, 2.04531], [2.787, 0.0, 6.13593], [0.0, 2.787, 6.13593]]}, "structure_after_relaxing_A": {"symbols": ["O", "O", "O", "O", "O", "O", "O", "O", "O", "O", "O", "O", "Zr", "Ti", "Ti", "Zr", "Pb", "Pb", "Pb", "Pb"], "cell": [[5.574, 0.0, 0.0], [0.0, 5.574, 0.0], [-0.000811, -0.058503, 8.267298]], "positions": [[1.189586, 1.631747, 8.25112], [3.886414, 1.193584, 0.097775], [1.686775, 4.321913, 8.169524], [4.383603, 3.88375, 0.016178], [0.099668, -0.106173, 2.121641], [2.686926, 2.863922, 2.012008], [1.596197, 1.067498, 4.149828], [4.47418, 1.564165, 4.035874], [1.099008, 3.951332, 4.231424], [3.976992, 4.447999, 4.117471], [5.473521, 0.04767, 6.145658], [2.886262, 2.651575, 6.25529], [-0.0, 0.0, -0.0], [2.787, 2.787, -0.0], [-0.000406, -0.029252, 4.133649], [2.786594, 2.757748, 4.133649], [2.759371, -0.049164, 2.073652], [0.027223, 2.806912, 2.059997], [2.813817, -0.009339, 6.193646], [-0.028035, 2.708584, 6.207301]]}}], "superlattice": {"thicknesses_A": {"PbZr₀.₅Ti₀.₅O₃": 22.7, "YScO₃": 25.7}, "atoms_held": [1, 3, 6, 8, 11, 14, 17, 20, 23, 26, 29, 31, 34, 36, 39, 42, 45, 48, 51, 53, 56, 59, 63, 66, 70, 73, 76, 79, 82, 85, 89, 92, 95, 98, 102, 105, 108, 111, 115, 118], "structure_before_relaxing_A": {"symbols": ["O", "O", "O", "O", "O", "O", "O", "O", "O", "O", "O", "O", "O", "O", "O", "O", "O", "O", "O", "O", "O", "O", "O", "O", "O", "O", "O", "O", "O", "O", "O", "O", "O", "Zr", "Zr", "Zr", "Ti", "Ti", "Ti", "Ti", "Ti", "Zr", "Zr", "Zr", "Pb", "Pb", "Pb", "Pb", "Pb", "Pb", "Pb", "Pb", "Pb", "Pb", "Pb", "O", "O", "O", "O", "O", "O", "O", "O", "O", "O", "O", "O", "O", "O", "O", "O", "O", "O", "O", "O", "O", "O", "O", "O", "O", "O", "O", "O", "O", "O", "O", "O", "O", "O", "O", "O", "O", "O", "O", "Sc", "Sc", "Sc", "Sc", "Sc", "Sc", "Sc", "Sc", "Sc", "Sc", "Sc", "Sc", "Sc", "Y", "Y", "Y", "Y", "Y", "Y", "Y", "Y", "Y", "Y", "Y", "Y", "Y"], "cell": [[5.574, 0.0, 0.0], [0.0, 5.574, 0.0], [-0.00223, -0.160883, 48.43098]], "positions": [[1.188167, 1.529367, 48.414802], [1.189586, 1.631747, 8.25112], [1.188775, 1.573244, 16.518418], [3.885603, 1.135081, 8.365073], [3.884792, 1.076578, 16.632371], [1.685356, 4.219533, 48.333206], [1.686775, 4.321913, 8.169524], [1.685964, 4.26341, 16.436822], [4.382792, 3.825247, 8.283476], [4.381981, 3.766744, 16.550774], [0.099668, 5.467827, 2.121641], [0.098857, 5.409324, 10.388939], [0.098046, 5.350821, 18.656237], [2.686926, 2.863922, 2.012008], [2.686115, 2.805419, 10.279306], [2.685304, 2.746916, 18.546604], [1.596197, 1.067498, 4.149828], [1.595386, 1.008995, 12.417126], [1.594575, 0.950492, 20.684424], [4.47418, 1.564165, 4.035874], [4.473369, 1.505662, 12.303172], [4.472558, 1.447159, 20.57047], [1.099008, 3.951332, 4.231424], [1.098197, 3.892829, 12.498722], [1.097386, 3.834326, 20.76602], [3.976992, 4.447999, 4.117471], [3.976181, 4.389496, 12.384769], [3.97537, 4.330993, 20.652067], [5.473521, 0.04767, 6.145658], [5.47271, -0.010833, 14.412956], [2.886262, 2.651575, 6.25529], [2.885451, 2.593072, 14.522588], [2.88464, 2.534569, 22.789886], [0.0, 0.0, -0.0], [5.573189, 5.515497, 8.267298], [5.572378, 5.456994, 16.534596], [2.786189, 2.728497, 8.267298], [2.785378, 2.669994, 16.534596], [5.573594, 5.544748, 4.133649], [5.572783, 5.486245, 12.400947], [5.571972, 5.427742, 20.668245], [2.786594, 2.757748, 4.133649], [2.785783, 2.699245, 12.400947], [2.784972, 2.640742, 20.668245], [2.759371, 5.524836, 2.073652], [2.75856, 5.466333, 10.34095], [2.757749, 5.40783, 18.608248], [0.027223, 2.806912, 2.059997], [0.026412, 2.748409, 10.327295], [0.025601, 2.689906, 18.594593], [2.813817, -0.009339, 6.193646], [2.813006, 5.506158, 14.460944], [5.545965, 2.708584, 6.207301], [5.545154, 2.650081, 14.474599], [5.544343, 2.591578, 22.741897], [1.084651, 1.542963, 24.178599], [1.084651, 1.542963, 32.085033], [1.084651, 1.542963, 39.991467], [3.871651, 0.922271, 25.244758], [3.871651, 0.922271, 33.151192], [3.871651, 0.922271, 41.057626], [3.873881, 1.083154, 0.53308], [1.697889, 4.329963, 24.178599], [1.697889, 4.329963, 32.085033], [1.697889, 4.329963, 39.991467], [4.484889, 3.709271, 25.244758], [4.484889, 3.709271, 33.151192], [4.484889, 3.709271, 41.057626], [4.487119, 3.870154, 0.53308], [0.715292, 0.149191, 26.688287], [0.715292, 0.149191, 34.594721], [0.715292, 0.149191, 42.501155], [2.067248, 2.936191, 26.688287], [2.067248, 2.936191, 34.594721], [2.067248, 2.936191, 42.501155], [1.084651, 1.542963, 29.197975], [1.084651, 1.542963, 37.104409], [1.084651, 1.542963, 45.010843], [3.871651, 0.922271, 28.131815], [3.871651, 0.922271, 36.038249], [3.871651, 0.922271, 43.944683], [1.697889, 4.329963, 29.197975], [1.697889, 4.329963, 37.104409], [1.697889, 4.329963, 45.010843], [4.484889, 3.709271, 28.131815], [4.484889, 3.709271, 36.038249], [4.484889, 3.709271, 43.944683], [4.854248, 5.103043, 22.73507], [4.854248, 5.103043, 30.641504], [4.854248, 5.103043, 38.547938], [4.854248, 5.103043, 46.454372], [3.502292, 2.316043, 30.641504], [3.502292, 2.316043, 38.547938], [3.502292, 2.316043, 46.454372], [5.57177, 5.413117, 24.711678], [5.57177, 5.413117, 32.618112], [5.57177, 5.413117, 40.524546], [2.78477, 2.626117, 24.711678], [2.78477, 2.626117, 32.618112], [2.78477, 2.626117, 40.524546], [2.787, 2.787, -0.0], [5.57177, 5.413117, 28.664895], [5.57177, 5.413117, 36.571329], [5.57177, 5.413117, 44.477763], [2.78477, 2.626117, 28.664895], [2.78477, 2.626117, 36.571329], [2.78477, 2.626117, 44.477763], [2.875972, 5.101943, 26.688287], [2.875972, 5.101943, 34.594721], [2.875972, 5.101943, 42.501155], [5.480568, 2.314943, 26.688287], [5.480568, 2.314943, 34.594721], [5.480568, 2.314943, 42.501155], [2.693568, 0.150291, 22.73507], [2.693568, 0.150291, 30.641504], [2.693568, 0.150291, 38.547938], [2.693568, 0.150291, 46.454372], [0.088972, 2.937291, 30.641504], [0.088972, 2.937291, 38.547938], [0.088972, 2.937291, 46.454372]]}, "structure_after_relaxing_A": {"symbols": ["O", "O", "O", "O", "O", "O", "O", "O", "O", "O", "O", "O", "O", "O", "O", "O", "O", "O", "O", "O", "O", "O", "O", "O", "O", "O", "O", "O", "O", "O", "O", "O", "O", "Zr", "Zr", "Zr", "Ti", "Ti", "Ti", "Ti", "Ti", "Zr", "Zr", "Zr", "Pb", "Pb", "Pb", "Pb", "Pb", "Pb", "Pb", "Pb", "Pb", "Pb", "Pb", "O", "O", "O", "O", "O", "O", "O", "O", "O", "O", "O", "O", "O", "O", "O", "O", "O", "O", "O", "O", "O", "O", "O", "O", "O", "O", "O", "O", "O", "O", "O", "O", "O", "O", "O", "O", "O", "O", "O", "Sc", "Sc", "Sc", "Sc", "Sc", "Sc", "Sc", "Sc", "Sc", "Sc", "Sc", "Sc", "Sc", "Y", "Y", "Y", "Y", "Y", "Y", "Y", "Y", "Y", "Y", "Y", "Y", "Y"], "cell": [[5.574, 0.0, 0.0], [0.0, 5.574, 0.0], [-0.00223, -0.160883, 48.43098]], "positions": [[1.128249, 1.446996, 47.854942], [1.189586, 1.631747, 8.25112], [1.191766, 1.55991, 16.525292], [3.885603, 1.135081, 8.365073], [3.87632, 1.071159, 16.63229], [1.642079, 4.255126, 47.858468], [1.686775, 4.321913, 8.169524], [1.660922, 4.24561, 16.43075], [4.382792, 3.825247, 8.283476], [4.371035, 3.764328, 16.517102], [0.211597, 5.46942, 2.111751], [0.098857, 5.409324, 10.388939], [-0.100463, 5.267546, 18.663717], [2.523082, 2.683642, 2.06151], [2.686115, 2.805419, 10.279306], [2.68566, 2.755878, 18.537572], [1.530904, 1.09796, 4.27328], [1.595386, 1.008995, 12.417126], [1.543108, 0.924674, 20.884127], [4.35295, 1.427083, 4.030487], [4.473369, 1.505662, 12.303172], [4.374221, 1.432961, 20.396558], [1.134778, 3.981454, 4.304708], [1.098197, 3.892829, 12.498722], [1.003461, 3.853856, 20.748048], [4.076932, 4.320987, 4.070725], [3.976181, 4.389496, 12.384769], [3.768934, 4.425626, 20.826317], [5.419896, -0.006951, 6.166872], [5.47271, -0.010833, 14.412956], [2.905279, 2.631594, 6.282153], [2.885451, 2.593072, 14.522588], [3.013581, 2.308923, 22.687568], [-0.055286, 0.019774, -0.00956], [5.573189, 5.515497, 8.267298], [5.583948, 5.466769, 16.537999], [2.786189, 2.728497, 8.267298], [2.78255, 2.689469, 16.524725], [5.586806, 5.569239, 4.166659], [5.572783, 5.486245, 12.400947], [5.528477, 5.464188, 20.731296], [2.767044, 2.787745, 4.148327], [2.785783, 2.699245, 12.400947], [2.735644, 2.690117, 20.647412], [2.775783, 5.685872, 2.167533], [2.75856, 5.466333, 10.34095], [2.905067, 5.506866, 18.630293], [0.017813, 2.903063, 2.161968], [0.026412, 2.748409, 10.327295], [0.013376, 2.753342, 18.553135], [2.835405, 0.031576, 6.218928], [2.813006, 5.506158, 14.460944], [5.539278, 2.762491, 6.235088], [5.545154, 2.650081, 14.474599], [5.503391, 2.637184, 22.810822], [0.977116, 1.655605, 24.563294], [1.084651, 1.542963, 32.085033], [1.08528, 1.542064, 39.981998], [3.886348, 0.930502, 25.104086], [3.871651, 0.922271, 33.151192], [3.87443, 0.923155, 41.040212], [3.723624, 0.921076, 0.154978], [1.889278, 4.489598, 24.22892], [1.697889, 4.329963, 32.085033], [1.696312, 4.327855, 39.979728], [4.48219, 3.745487, 25.199692], [4.484889, 3.709271, 33.151192], [4.482798, 3.711841, 41.044681], [4.653063, 3.704287, 0.148956], [0.732656, 0.099613, 26.710975], [0.715292, 0.149191, 34.594721], [0.729158, 0.151726, 42.472782], [2.092289, 2.979297, 26.714906], [2.067248, 2.936191, 34.594721], [2.059841, 2.939022, 42.473902], [1.118732, 1.533543, 29.197955], [1.084651, 1.542963, 37.104409], [1.090835, 1.532145, 44.983521], [3.918512, 0.96288, 28.058345], [3.871651, 0.922271, 36.038249], [3.885679, 0.923541, 43.911264], [1.687755, 4.312595, 29.242027], [1.697889, 4.329963, 37.104409], [1.703237, 4.326263, 44.979708], [4.489023, 3.737368, 28.096847], [4.484889, 3.709271, 36.038249], [4.488604, 3.710263, 43.922243], [5.178967, 5.587978, 22.641902], [4.847375, 5.104178, 30.639386], [4.854248, 5.103043, 38.547938], [4.898285, 5.133147, 46.402932], [3.521868, 2.312725, 30.638506], [3.502292, 2.316043, 38.547938], [3.474046, 2.334094, 46.383453], [5.686315, 5.37776, 24.748953], [5.57177, 5.413117, 32.618112], [5.574066, 5.413439, 40.508936], [2.728557, 2.631299, 24.771622], [2.78477, 2.626117, 32.618112], [2.78314, 2.626234, 40.51151], [2.848315, 2.812459, -0.059209], [5.584023, 5.41209, 28.668547], [5.57177, 5.413117, 36.571329], [5.596395, 5.408701, 44.424438], [2.814812, 2.647389, 28.668933], [2.78477, 2.626117, 36.571329], [2.774814, 2.623221, 44.437422], [2.932225, 5.124983, 26.627639], [2.875972, 5.101943, 34.594721], [2.886852, 5.099123, 42.480879], [5.515634, 2.297924, 26.655952], [5.480568, 2.314943, 34.594721], [5.476283, 2.312956, 42.479059], [2.914241, 0.057616, 22.681907], [2.687474, 0.153529, 30.651296], [2.693568, 0.150291, 38.547938], [2.70326, 0.161194, 46.432753], [0.11234, 2.940715, 30.633854], [0.088972, 2.937291, 38.547938], [0.073222, 2.931576, 46.4256]]}}, "run_times": ["r²SCAN relaxation of a strained layer in the DFT code, 4 runs (20 atoms): 25 to 122 s each on 16 vCPUs (AMD EPYC, Intel Xeon).", "r²SCAN bands and permittivity of a strained layer in the DFT code, 2 runs (20 atoms): 109 to 144 s each on 16 vCPUs (AMD EPYC, Intel Xeon).", "r²SCAN, HSE06, dielectric-dependent hybrid and spin–orbit levels of a strained layer in the DFT code, 2 runs (20 atoms): 239 to 317 s each on 16 vCPUs (AMD EPYC, Intel Xeon).", "r²SCAN relaxation of the superlattice (120 atoms): 457 s on 16 vCPUs (Intel Xeon)."]}